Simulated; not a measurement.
{"formula": "LiMg14MnO16", "space_group": "Pmmm", "property": "electric field gradients and quadrupole couplings", "method": {"name": "r²SCAN+U (U = 1.7 eV on Mn)", "program": "dft", "known_error": "In our tests on 74 crystals, none a known magnet or with a U, 83 quadrupole couplings lay typically 10% from the measured ones, but small ones can be far off, and in four salts with nearly degenerate d orbitals Fe's Mössbauer splittings were mostly 1.6 to 3 times too large."}, "notes": ["The gradients are for atoms at rest. Vzz is the tensor's principal value of largest size. A coupling is the size of eQVzz/h, for the isotope's tabulated quadrupole moment Q (Stone, IAEA, INDC(NDS)-0833, 2021). A site's number counts its element's sites in the structure's order.", "The gradients are those of the magnetic state, whose order, uneven filling of the orbitals or slight distortion can give a site a gradient or an asymmetry that the structure's symmetry forbids. Where it makes a site's atoms differ, the largest is given. An NQR line leaves out the hyperfine field of that order, which would split it.", "The remaining notes are on the crystal's structure and ground state.", "In our tests on oxides, the gap in r²SCAN with a U missed measured ones by 0.5 eV on average, and was about as often too wide as too narrow.", "r²SCAN+U can choose the wrong magnetic order, or give one to a crystal that really has none."], "caution": "Some of these results are doubtful; see the notes after them.", "values": {"sites": {"Li": {"Vzz_1e21_V_per_m2": 0.25, "asymmetry": 0.37, "isotope": "7Li", "quadrupole_coupling_size_MHz": 0.237, "highest_NQR_line_MHz": 0.121}, "Mg1": {"Vzz_1e21_V_per_m2": -0.76, "asymmetry": 0.57, "isotope": "25Mg", "quadrupole_coupling_size_MHz": 3.66, "highest_NQR_line_MHz": 1.04}, "Mg2": {"Vzz_1e21_V_per_m2": -0.67, "asymmetry": 0.98, "isotope": "25Mg", "quadrupole_coupling_size_MHz": 3.22, "highest_NQR_line_MHz": 0.853}, "Mg3": {"Vzz_1e21_V_per_m2": 0.68, "asymmetry": 0.4, "isotope": "25Mg", "quadrupole_coupling_size_MHz": 3.27, "highest_NQR_line_MHz": 0.951}, "Mg4": {"Vzz_1e21_V_per_m2": 0.28, "asymmetry": 0.93, "isotope": "25Mg", "quadrupole_coupling_size_MHz": 1.36, "highest_NQR_line_MHz": 0.363}, "Mg5": {"Vzz_1e21_V_per_m2": 0.35, "asymmetry": 0.13, "isotope": "25Mg", "quadrupole_coupling_size_MHz": 1.67, "highest_NQR_line_MHz": 0.5}, "Mg6": {"Vzz_1e21_V_per_m2": -0.54, "asymmetry": 0.06, "isotope": "25Mg", "quadrupole_coupling_size_MHz": 2.6, "highest_NQR_line_MHz": 0.78}, "Mg7": {"Vzz_1e21_V_per_m2": 0.4, "asymmetry": 0.82, "isotope": "25Mg", "quadrupole_coupling_size_MHz": 1.91, "highest_NQR_line_MHz": 0.521}, "Mn": {"Vzz_1e21_V_per_m2": 3.53, "asymmetry": 0.34, "Vzz_axis": "along b (towards a neighbouring O)", "isotope": "55Mn", "quadrupole_coupling_size_MHz": 28.1, "highest_NQR_line_MHz": 8.26}, "O1": {"Vzz_1e21_V_per_m2": 1.14, "asymmetry": 0.86, "isotope": "17O", "quadrupole_coupling_size_MHz": 0.709, "highest_NQR_line_MHz": 0.192}, "O2": {"Vzz_1e21_V_per_m2": -0.31, "asymmetry": 0.64, "isotope": "17O", "quadrupole_coupling_size_MHz": 0.195, "highest_NQR_line_MHz": 0.055}, "O3": {"Vzz_1e21_V_per_m2": 4.88, "asymmetry": 0.18, "isotope": "17O", "quadrupole_coupling_size_MHz": 3.02, "highest_NQR_line_MHz": 0.9}, "O4": {"Vzz_1e21_V_per_m2": -0.21, "asymmetry": 0.25, "isotope": "17O", "quadrupole_coupling_size_MHz": 0.13, "highest_NQR_line_MHz": 0.039}, "O5": {"Vzz_1e21_V_per_m2": 4.76, "asymmetry": 0.0, "isotope": "17O", "quadrupole_coupling_size_MHz": 2.95, "highest_NQR_line_MHz": 0.885}, "O6": {"Vzz_1e21_V_per_m2": -0.194, "asymmetry": 0.03, "isotope": "17O", "quadrupole_coupling_size_MHz": 0.12, "highest_NQR_line_MHz": 0.036}, "O7": {"Vzz_1e21_V_per_m2": -0.74, "asymmetry": 0.82, "isotope": "17O", "quadrupole_coupling_size_MHz": 0.457, "highest_NQR_line_MHz": 0.125}, "O8": {"Vzz_1e21_V_per_m2": 2.59, "asymmetry": 0.22, "isotope": "17O", "quadrupole_coupling_size_MHz": 1.6, "highest_NQR_line_MHz": 0.476}, "O9": {"Vzz_1e21_V_per_m2": -0.27, "asymmetry": 0.22, "isotope": "17O", "quadrupole_coupling_size_MHz": 0.168, "highest_NQR_line_MHz": 0.05}}}, "structure": {"cell": {"a": 4.206, "b": 8.375, "c": 8.426}, "sites": [["Li", "1a", 0, 0, 0], ["Mg", "1c", 0, 0, 0.5], ["Mg", "1g", 0, 0.5, 0.5], ["Mg", "2o", 0.5, 0.2421, 0], ["Mg", "2p", 0.5, 0.2477, 0.5], ["Mg", "2s", 0.5, 0, 0.2443], ["Mg", "2t", 0.5, 0.5, 0.2523], ["Mg", "4u", 0, 0.2448, 0.2507], ["Mn", "1e", 0, 0.5, 0], ["O", "1b", 0.5, 0, 0], ["O", "1d", 0.5, 0, 0.5], ["O", "1f", 0.5, 0.5, 0], ["O", "1h", 0.5, 0.5, 0.5], ["O", "2m", 0, 0.2715, 0], ["O", "2n", 0, 0.2523, 0.5], ["O", "2q", 0, 0, 0.254], ["O", "2r", 0, 0.5, 0.2495], ["O", "4v", 0.5, 0.2515, 0.2486]], "relaxed_in": "r²SCAN+U (U = 1.7 eV on Mn)", "starting_structure": "a calculated one from the Materials Project"}, "ground_state": {"method": "r²SCAN+U", "program": "dft", "energy_above_hull_meV_per_atom": 14, "magnetic_order": "ferromagnetic", "kind_of_order_is_decided_in_this_method": false}, "notes_on_the_results": {"notes": ["By Löwdin's projections, Mn's d orbitals hold 5.08 electrons, and dxy + dx²−y² − (dxz + dyz)/2 − dz² is +0.38, with z along the axis of Vzz. These counts move charge from anions to cations, so they compare only between sites with like neighbours, and to about 0.03 electron. A positive imbalance makes Vzz more positive, but uneven p orbitals, which aren't counted, often outweigh it.", "Where the asymmetry is near 1, Vzz's sign and axis say little.", "The remaining notes are on the crystal's structure and ground state.", "The magnetic order is undecided, since the lowest states are too close to rank with confidence.", "The gap depends on the order: in r²SCAN+U and on the same k-points, another state, with opposed spins and no net moment, has a gap that is 0.09 eV wider.", "The electrons with a U may settle in several states, and this is the lowest that a search found in this cell."]}, "run_times": {"this_property": ["r²SCAN+U single point with electric field gradients (32 atoms, 384 k-points, spin-polarised): 2.3 min on 16 vCPUs (Intel Xeon).", "r²SCAN+U single point (32 atoms, 384 k-points, spin-polarised): 2.3 min on 16 vCPUs (Intel Xeon).", "Together these used 74 vCPU-minutes."]}}